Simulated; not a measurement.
{"formula": "MnTe2", "space_group": "Pa-3", "property": "orbital make-up of the electronic states", "method": {"name": "r²SCAN+rVV10, with Löwdin's projections of the states", "program": "our DFT code", "known_error": "In our tests on 61 crystals, our DFT code and VASP agreed within 0.05 eV on a centre and 1 point on a share nine times in ten, but another choice of orbitals often changes a share by 10 to 60% of itself, and typically moves a centre by 0.1 eV, or by 0.3 for an early metal's d and 0.7 for a metal's p."}, "notes": ["Our DFT code projects the states on free atoms' orbitals, made orthogonal by Löwdin's method, and our own script averages over energy, so counts and shares are approximate.", "A shell's centre is the mean energy of the middle 80% of its filled states, over all its element's atoms, and its marks are the means around their 10% and 90% points. Its count includes its share of the bonds, so a formally empty shell has one too.", "Energies are from the Fermi level, and states are counted down to −12 eV, or −17 for Te 5s and Te 5p. A shell may have gaps between its marks, so its centre is a mean and needn't be a level. Weight in a distant band can pull a mark far out, and the centre too.", "Densities of states are of both spins, and are converged to about 5%, except beside narrow peaks and in dips. Those at the Fermi level are averaged over about 0.1 eV, so beside a steep edge they take in its tail.", "The rest of the states lies in shells that aren't named, such as most elements' outer s, or in no orbital, as between the atoms. Most metals' empty p shells aren't projected on, so their neighbours' counts and shares take in part of that weight.", "These states are calculated without spin–orbit coupling, which would split Te 5p.", "The remaining notes are on the crystal's structure and ground state.", "r²SCAN+rVV10 can give a metal moments that are too large, or that the real one lacks, and can choose the wrong order.", "r²SCAN's large moments on Mn made several metals' volumes over 5% too large in our tests."], "caution": "The crystal's structure or ground state is in some doubt; see the notes after the results.", "values": {"filled_shells": {"Mn 3d": {"electrons_per_atom": 5.4, "centre_eV": -3.91, "lower_mark_eV": -4.9, "upper_mark_eV": -2.0}, "Te 5s": {"electrons_per_atom": 1.9, "centre_eV": -12.07, "lower_mark_eV": -13.5, "upper_mark_eV": -8.9}, "Te 5p": {"electrons_per_atom": 4.5, "centre_eV": -3.73, "lower_mark_eV": -6.0, "upper_mark_eV": -1.5}}, "states_at_the_fermi_level_per_eV_per_atom": 0.053, "mean_states_per_eV_per_atom_in_ranges_from_the_fermi_level": {"−1.5 to 0 eV": 0.33, "−0.3 to 0 eV": 0.026, "0 to 0.3 eV": 0.55, "0 to 1.5 eV": 0.71}, "shares_at_the_fermi_level_percent": {"Te 5p": 58, "Mn 3d": 30, "Te 5s": 2, "the rest": 10}, "states_at_the_fermi_level_per_eV_per_atom_of_its_element": {"Mn 3d": 0.047, "Te 5s": 0.001, "Te 5p": 0.046}}, "structure": {"cell": {"a": 6.898}, "sites": [["Mn", "4a", 0, 0, 0], ["Te", "8c", 0.3837, 0.3837, 0.3837]], "relaxed_in": "r²SCAN+rVV10", "starting_structure": "a measured one from the Crystallography Open Database"}, "ground_state": {"method": "r²SCAN+rVV10", "program": "our DFT code", "energy_above_hull_meV_per_atom": 0, "magnetic_order": "antiferromagnetic"}, "notes_on_the_results": {"notes": ["Within 1.5 eV of the Fermi level the density of states, per eV and atom and averaged over about 0.1 eV, is highest (1.33) at +1.30 eV. Within 1.5 eV of the Fermi level it is lowest (0.025) at −0.15 eV.", "The remaining notes are on the crystal's structure and ground state.", "In its magnetic order, a distortion strains the crystal by up to 0.3%, which is averaged out in the structure that is given.", "The ground state's bands, in r²SCAN+rVV10, touch or overlap only slightly, and that functional can close a real gap."]}, "run_times": {"this_property": ["Our DFT code, r²SCAN+rVV10 single point with density of states (12 atoms, 5×5×5 k-mesh, 10×10×10 k-mesh for the density of states, spin-polarised): 1.9 min on 16 vCPUs (AMD EPYC)."]}}